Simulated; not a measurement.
{"material": "amorphous Ge₂₆S₇₄", "family": "infrared chalcogenide glasses", "design": {"base": "S", "second": "Ge", "second_percent": 26, "third": null, "third_percent": 0, "fourth": null, "fourth_percent": 0}, "nominal_atomic_percent": {"Ge": 26.0, "S": 74.0}, "method": "One cell of this glass, which learned potentials quenched from the melt and DFT then relaxed. One cell's values scatter about the glass's. The melts were cooled under a load, which was chosen to bring six trial glasses near their measured densities. So fast a quench leaves more disorder than a real glass has, and the composition may really crystallise or unmix. VASP then calculated the cells in r²SCAN+rVV10 at one k-point, without spin. A cell counts as relaxed if no force is over 0.15 eV/Å. A learned potential proposes how the ions follow a strain or a field, and directions in which it slides are pinned. That can leave one cell's modulus a fifth too high. The moduli are Voigt's averages, an upper bound. Neighbours are counted within 0.4 Å of the sum of their covalent radii but not across four-membered rings, and their means are over the atoms. The mean bond length averages each kind of bond's median. The formation energy is from the elements' crystals and molecules, whose runs had their own cutoff and k-meshes, with no correction. The electrons' responses are plain r²SCAN's. The spectrum is of independent electrons on a finer mesh, with the empty bands raised by HSE06's shift. Tauc's line is fitted where α is 100,000 to 400,000 per cm. The index is at 1550 nm, from that spectrum alone. The index leaves out the defects' absorption, below the Tauc gap or under 0.25 eV in r²SCAN. A nearly gapless cell's index can be a fifth from the others'.", "check_against_measurements": {"summary": "Against measurements on chalcogenide films and glasses, this method's mean error, and its root-mean-square error in a change, were: density 3% low and 4% (32 cases, and 1 with no value); Young's modulus 14% low and 20% (32 cases); index 7% high and 11% (18 cases); dielectric constant κ 4% high and 24% (8 cases, and 2 with no value); Tauc gap 22% low and 29% (27 cases). Over amorphous materials of all sorts, they were 1% high and 2% for 50 bond lengths, and 1% high and 13% for 53 coordination numbers. Between like materials the Tauc gap did no better than predicting no change. There were too few cases to judge dielectric constant κ. No formation energy or thermal conductivity was compared.", "properties": {"density": {"bar": "met", "least_change_taken_as_resolved": "10%"}, "Young's modulus": {"bar": "missed, with an error in a change of 20%, against a bar of 13% and 44% for predicting no change", "least_change_taken_as_resolved": "22%"}, "refractive index": {"bar": "missed, with an error in a change of 11%, against a bar of 3.5% and 22% for predicting no change", "least_change_taken_as_resolved": "13%"}, "mean bond length": {"bar": "missed, with an error in a change of 2.7% among films, against a bar of 2% and 22% for predicting no change", "least_change_taken_as_resolved": "4%"}, "mean coordination number": {"bar": "missed, with an error in a change of 13% (15% among films), against a bar of 10% and 69% for predicting no change", "least_change_taken_as_resolved": "17%"}}, "failed": {"Tauc gap, between like materials": "an error in a change of 29%, against a bar of 9% and 24% for predicting no change"}}, "atoms_in_the_cell": {"Ge": 26, "S": 74}, "density_g_per_cm3": 2.477, "youngs_modulus_gpa": 9.718, "mean_coordination": 2.52, "mean_bond_length_angstrom": 2.203, "formation_energy_ev_per_atom": -0.202, "bulk_modulus_gpa": 7.97, "shear_modulus_gpa": 3.747, "failures": [], "structure_from_the_learned_potential": {"cubic_cell_side_angstrom": 14.134, "positions_angstrom": {"Ge": [[12.957, 12.664, 1.109], [3.031, 3.956, 1.912], [13.581, 0.137, 3.805], [4.536, 1.32, 9.323], [4.186, 9.099, 13.291], [8.203, 4.931, 12.572], [4.827, 5.059, 4.587], [12.861, 10.002, 13.237], [5.486, 6.855, 11.959], [0.453, 4.233, 0.569], [3.318, 12.146, 0.106], [6.432, 11.484, 2.264], [10.44, 6.54, 7.315], [10.781, 0.267, 9.532], [4.61, 1.654, 3.94], [2.621, 6.881, 6.768], [10.323, 2.905, 10.657], [9.963, 9.694, 8.904], [7.951, 6.928, 9.73], [13.341, 6.089, 5.629], [4.523, 14.075, 11.877], [11.916, 13.96, 6.51], [13.471, 3.825, 11.638], [0.784, 5.316, 9.146], [8.903, 12.632, 7.457], [5.903, 0.061, 6.479]], "S": [[3.748, 9.346, 1.385], [2.463, 6.896, 8.962], [3.927, 13.371, 9.819], [12.908, 12.571, 5.098], [4.561, 2.312, 1.84], [4.789, 6.495, 6.265], [5.353, 11.209, 4.211], [8.744, 5.449, 8.263], [0.179, 2.238, 10.244], [8.963, 13.126, 9.626], [3.714, 5.86, 2.849], [7.403, 9.439, 1.993], [0.399, 1.467, 5.309], [12.322, 5.301, 3.769], [3.346, 7.315, 12.289], [10.098, 10.825, 6.994], [0.238, 7.638, 1.034], [2.79, 14.116, 13.34], [10.288, 2.212, 8.546], [6.056, 5.072, 13.157], [9.86, 6.981, 5.161], [8.632, 6.03, 1.458], [6.499, 8.404, 3.524], [11.21, 1.036, 11.569], [4.938, 2.072, 11.373], [2.831, 2.46, 8.354], [3.659, 13.85, 6.35], [0.326, 9.082, 6.725], [0.965, 3.444, 2.597], [6.61, 0.849, 4.519], [5.804, 6.398, 9.807], [6.322, 1.604, 8.033], [10.717, 10.717, 10.76], [2.539, 4.449, 13.943], [0.554, 5.633, 11.488], [1.287, 5.327, 5.786], [5.071, 12.899, 1.221], [9.721, 0.028, 6.074], [12.187, 5.183, 7.322], [2.233, 8.936, 5.962], [11.808, 1.214, 2.903], [8.375, 12.633, 1.947], [6.334, 8.726, 12.828], [11.339, 9.809, 0.721], [8.958, 6.868, 11.722], [12.668, 1.923, 6.075], [10.402, 5.131, 4.469], [11.398, 8.053, 8.614], [12.454, 13.318, 8.565], [12.153, 9.26, 11.293], [6.76, 12.236, 7.08], [13.334, 2.784, 13.608], [3.862, 3.192, 5.338], [7.823, 0.037, 13.118], [2.246, 10.746, 1.501], [0.634, 13.503, 2.11], [3.472, 10.967, 12.359], [7.847, 9.032, 9.021], [12.449, 10.742, 2.178], [11.431, 0.158, 1.149], [2.019, 3.248, 10.04], [13.213, 8.317, 5.298], [13.377, 12.188, 13.129], [7.769, 0.236, 1.058], [8.196, 3.203, 11.193], [9.396, 4.489, 0.281], [0.524, 8.66, 13.425], [6.421, 12.898, 12.368], [6.606, 9.802, 5.03], [3.28, 14.007, 4.333], [11.51, 4.698, 11.049], [6.964, 4.643, 4.025], [6.81, 5.45, 2.06], [13.215, 6.025, 0.562]]}}, "structure_relaxed_by_dft": {"cubic_cell_side_angstrom": 14.188, "positions_angstrom": {"Ge": [[12.922, 12.692, 1.052], [3.093, 3.987, 1.904], [13.538, 0.107, 3.774], [4.531, 1.377, 9.378], [4.228, 9.161, 13.362], [8.231, 4.964, 12.667], [4.854, 5.057, 4.607], [12.914, 9.987, 13.271], [5.508, 6.889, 12.027], [0.508, 4.291, 0.553], [3.368, 12.219, 0.146], [6.527, 11.607, 2.256], [10.473, 6.503, 7.321], [10.817, 0.292, 9.587], [4.658, 1.655, 3.928], [2.609, 6.821, 6.774], [10.362, 2.959, 10.7], [10.03, 9.698, 8.925], [8.005, 6.932, 9.81], [13.376, 5.896, 5.652], [4.506, 0.02, 11.971], [11.941, 13.996, 6.547], [13.534, 3.88, 11.679], [0.733, 5.455, 9.21], [8.91, 12.684, 7.54], [5.911, 0.076, 6.506]], "S": [[3.849, 9.451, 1.399], [2.48, 6.96, 8.974], [3.919, 13.488, 9.905], [12.968, 12.604, 5.169], [4.644, 2.359, 1.829], [4.796, 6.438, 6.337], [5.447, 11.315, 4.204], [8.808, 5.435, 8.362], [0.199, 2.32, 10.263], [9.002, 13.181, 9.715], [3.735, 5.894, 2.882], [7.531, 9.583, 1.976], [0.268, 1.531, 5.229], [12.346, 5.032, 3.83], [3.363, 7.399, 12.306], [10.114, 10.884, 7.044], [0.254, 7.713, 1.068], [2.769, 14.187, 13.431], [10.28, 2.224, 8.595], [6.071, 5.096, 13.234], [9.881, 6.823, 5.146], [8.665, 6.062, 1.498], [6.623, 8.517, 3.49], [11.272, 1.093, 11.617], [4.914, 2.154, 11.432], [2.883, 2.598, 8.381], [3.66, 13.972, 6.345], [0.264, 8.946, 6.549], [1.025, 3.44, 2.564], [6.668, 0.867, 4.559], [5.846, 6.428, 9.873], [6.327, 1.622, 8.075], [10.797, 10.708, 10.791], [2.599, 4.539, 13.993], [0.584, 5.685, 11.586], [1.3, 5.175, 5.894], [5.078, 13.025, 1.291], [9.73, 0.029, 6.154], [12.22, 5.127, 7.403], [2.181, 8.798, 5.815], [11.611, 0.968, 2.938], [8.471, 12.764, 1.919], [6.381, 8.721, 12.958], [11.355, 9.794, 0.667], [8.989, 6.906, 11.818], [12.58, 1.91, 5.992], [10.422, 4.936, 4.562], [11.476, 8.073, 8.545], [12.506, 13.411, 8.619], [12.188, 9.217, 11.332], [6.765, 12.294, 7.13], [13.429, 2.831, 13.649], [3.881, 3.183, 5.329], [7.82, 0.216, 13.238], [2.287, 10.788, 1.511], [0.559, 13.466, 2.122], [3.574, 11.057, 12.433], [7.911, 9.023, 9.054], [12.342, 10.815, 2.156], [11.561, 0.262, 0.984], [2.015, 3.391, 10.028], [13.229, 8.079, 5.15], [13.426, 12.18, 13.147], [7.808, 0.334, 1.12], [8.231, 3.259, 11.249], [9.435, 4.524, 0.327], [0.554, 8.683, 13.481], [6.455, 13.112, 12.459], [6.685, 9.876, 5.009], [3.324, 14.063, 4.316], [11.565, 4.752, 11.09], [6.982, 4.639, 4.042], [6.838, 5.494, 2.092], [13.313, 6.074, 0.629]]}}, "run_times": ["melt and quench on a learned NEP in LAMMPS, and an anneal on PET-MAD-S 1.6, 6 runs (100 atoms): 730 to 1,422 s each on 4 vCPUs (AMD EPYC, Intel Xeon).", "r²SCAN+rVV10 relaxation in VASP, 6 runs (100 atoms): 271 to 525 s each on 16 vCPUs (AMD EPYC, Intel Xeon).", "r²SCAN response to a field in VASP, 4 runs (100 atoms): 1,043 to 2,487 s each on 16 vCPUs (AMD EPYC, Intel Xeon).", "r²SCAN+rVV10 force constants in VASP, 4 runs (100 atoms): 510 to 823 s each on 16 vCPUs (Intel Xeon).", "r²SCAN+rVV10 elastic constants in VASP, 5 runs (100 atoms): 798 to 1,276 s each on 16 vCPUs (AMD EPYC, Intel Xeon).", "HSE06 levels in VASP, 4 runs (100 atoms): 153 to 191 s each on 16 vCPUs (AMD EPYC, Intel Xeon).", "r²SCAN optical spectrum in VASP, 4 runs (100 atoms): 481 to 1,083 s each on 16 vCPUs (AMD EPYC, Intel Xeon).", "r²SCAN+rVV10 elastic constants in VASP, with no result: 1,301 s on 16 vCPUs (AMD EPYC)."]}